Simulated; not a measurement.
{"formula": "Ag3WO3F3", "space_group": "R3", "property": "phonon spectrum", "method": {"name": "harmonic phonons by finite displacements in r²SCAN", "program": "Our DFT code for the forces and phonopy 4.13 for the interpolation, with our own scripts for the force constants and sums", "known_error": "In our tests of r²SCAN, 11 of 136 crystals with a measured structure had an imaginary mode, and in 7 crystals whose lowest mode was at 20i to 73i cm⁻¹, VASP's lay within 9 cm⁻¹ of it."}, "notes": ["The force constants are from frozen waves at 4 distinct wavevectors, on a superlattice that is at least 11 Å across.", "The LO–TO splitting is from Born charges and ε∞ found by perturbation theory in our DFT code with r²SCAN.", "The optical frequencies at Γ are without the shift of the longitudinal modes.", "The zone's boundary is listed only where a wave doubles the cell.", "The dispersion's lines are in the reciprocal axes of the conventional cell, and run from Γ up to the wave that doubles the primitive cell. A point with * is interpolated, which is least sure for the lowest branches, and can make a real mode imaginary. At ζ = 0 the longitudinal modes have their shift for that direction.", "A negative frequency is an imaginary one.", "Wavevectors q are in the reciprocal axes of the conventional cell.", "The values leave out spin–orbit coupling.", "The remaining notes are on the crystal's structure and ground state.", "r²SCAN puts Cu's and Ag's filled d levels too high, so such a compound's gap is typically 0.8 to 1.5 eV too narrow, and can close."], "caution": "Some of these results are doubtful; see the notes after them.", "structure": {"cell": {"a": 5.949, "c": 13.728}, "sites": [["Ag", "3a", 0, 0, 0], ["Ag", "3a", 0, 0, 0.2253], ["Ag", "3a", 0, 0, 0.4865], ["W", "3a", 0, 0, 0.7554], ["O", "9b", 0.0261, 0.2817, 0.8123], ["F", "9b", 0.0957, 0.6925, 0.3183]], "relaxed_in": "r²SCAN", "starting_structure": "a calculated one, made by putting other elements into a structure from the Materials Project or the Crystallography Open Database and relaxing it with the learned potential PET-OMat"}, "values": {"has_imaginary_modes": true, "most_imaginary_frequency_cm-1": -23, "most_imaginary_at": "q = (1/2, 0, 1/2)", "highest_frequency_cm-1": 895, "optical_frequencies_at_gamma_cm-1": [33, 41, 41, 57, 77, 89, 89, 108, 108, 130, 130, 170, 170, 193, 256, 278, 278, 300, 328, 365, 365, 402, 402, 437, 766, 766, 885], "highest_longitudinal_frequency_at_gamma_cm-1": 894, "frequencies_at_zone_boundary_cm-1": {"q = (1/2, 0, 1/2)": [-23, 29, 33, 41, 43, 58, 68, 80, 84, 109, 113, 121, 123, 127, 180, 182, 199, 240, 279, 285, 297, 327, 374, 380, 399, 410, 440, 779, 826, 883], "q = (0, 0, 3/2)": [13, 13, 32, 45, 45, 55, 74, 97, 100, 100, 111, 111, 114, 114, 174, 182, 182, 278, 278, 285, 294, 344, 372, 372, 391, 391, 495, 766, 766, 895], "q = (0, 1/2, 1)": [19, 32, 34, 48, 53, 57, 60, 73, 81, 91, 111, 124, 127, 137, 171, 185, 201, 252, 281, 283, 300, 331, 366, 390, 397, 405, 451, 782, 811, 885]}, "dispersion_cm-1": {"(ζ, 0, 0)": {"ζ = 0": [0, 0, 0, 33, 41, 44, 57, 77, 89, 89, 108, 108, 130, 148, 170, 186, 193, 256, 278, 300, 309, 328, 365, 375, 402, 410, 437, 766, 837, 885], "ζ = 1/2*": [-20, 26, 37, 41, 48, 58, 68, 78, 85, 103, 112, 118, 125, 132, 178, 182, 200, 243, 279, 287, 296, 328, 373, 380, 399, 410, 442, 779, 823, 884], "ζ = 3/4*": [-12, 33, 34, 40, 44, 55, 71, 80, 93, 100, 111, 115, 122, 130, 175, 181, 195, 264, 279, 285, 290, 336, 369, 379, 394, 403, 470, 772, 796, 889], "ζ = 3/2": [19, 32, 34, 48, 53, 57, 60, 73, 81, 91, 111, 124, 127, 137, 171, 185, 201, 252, 281, 283, 300, 331, 366, 390, 397, 405, 451, 782, 811, 885]}, "(ζ, ζ, 0)": {"ζ = 0": [0, 0, 0, 33, 41, 44, 57, 77, 89, 89, 108, 108, 130, 148, 170, 186, 193, 256, 278, 300, 309, 328, 365, 375, 402, 410, 437, 766, 837, 885], "ζ = 7/24*": [-18, 29, 37, 45, 48, 64, 68, 72, 77, 98, 109, 117, 128, 141, 177, 188, 196, 242, 280, 289, 295, 327, 375, 382, 398, 410, 438, 787, 819, 884], "ζ = 1/3*": [-16, 30, 42, 43, 50, 62, 67, 71, 79, 96, 109, 115, 131, 141, 175, 191, 195, 243, 280, 287, 294, 328, 374, 384, 397, 409, 442, 790, 813, 884], "ζ = 1/2": [19, 32, 34, 48, 53, 57, 60, 73, 81, 91, 111, 124, 127, 137, 171, 185, 201, 252, 281, 283, 300, 331, 366, 390, 397, 405, 451, 782, 811, 885]}, "(0, 0, ζ)": {"ζ = 0": [0, 0, 0, 41, 41, 48, 57, 89, 89, 108, 108, 108, 130, 130, 170, 170, 193, 263, 278, 278, 305, 339, 365, 365, 402, 402, 495, 766, 766, 894], "ζ = 1/8*": [-4, 6, 6, 39, 42, 48, 58, 88, 89, 108, 108, 108, 129, 130, 169, 171, 192, 263, 276, 279, 305, 339, 363, 366, 402, 402, 495, 765, 767, 894], "ζ = 3/4*": [14, 17, 33, 34, 44, 47, 62, 91, 95, 105, 109, 109, 120, 126, 173, 180, 183, 272, 276, 285, 299, 342, 361, 373, 396, 399, 495, 763, 770, 894], "ζ = 3/2": [13, 13, 32, 45, 45, 55, 74, 97, 100, 100, 111, 111, 114, 114, 174, 182, 182, 278, 278, 285, 294, 344, 372, 372, 391, 391, 495, 766, 766, 895]}}, "density_of_states": {"bin_width_cm-1": 50, "percent_of_modes": [13, 17, 14, 10, 2, 11, 4, 10, 6, 2, 0, 0, 0, 0, 0, 4, 3, 3], "percent_imaginary": 2.2}, "mean_frequency_cm-1": null, "zero_point_energy_meV_per_atom": null, "vibrational_entropy_J_per_K_mol_atoms": null, "isochoric_heat_capacity_J_per_K_mol_atoms": null}, "ground_state": {"method": "r²SCAN", "program": "our DFT code", "energy_above_hull_meV_per_atom": 0, "magnetic_order": "none"}, "notes_on_the_results": {"notes": ["There are imaginary modes at 1 of the 4 wavevectors that were calculated. The lowest calculated mode is 23i cm⁻¹ at q = (1/2, 0, 1/2). It has 65% of its kinetic energy on Ag, 17% on F and 15% on O. So the crystal would probably distort at 0 K, unless zero-point motion prevents it. Heat can make such a structure stable, which harmonic phonons can't show.", "The sums over the modes don't count as values, since they need every mode to be real. With every imaginary mode, which is 2.2% of all, taken as a real one of the same size, the sums over the zone give a mean frequency of 251 cm⁻¹, a zero-point energy of 46.6 meV per atom, and at 298 K an entropy of 34.1 and a heat capacity of 21.2 J/(K·mol of atoms). The lowest gap in the spectrum runs from 148 to 169 cm⁻¹.", "The remaining notes are on the crystal's structure and ground state.", "The crystal's relaxation moved far from the starting structure."]}, "run_times": {"this_property": ["Our DFT code, r²SCAN single point, 21 runs (10 atoms, 6×6×6 k-mesh): 21 to 31 s each on 4 vCPUs (AMD EPYC), summing to 9.5 min.", "Our DFT code, r²SCAN single point, 72 runs (20 atoms, 108 k-points): 14 to 25 s each on 16 vCPUs (AMD EPYC), summing to 23 min.", "Our DFT code, r²SCAN DFPT permittivity and Born charges with their ground state (10 atoms, 5×5×5 k-mesh, further k-points of its own for the field's response): 22 s on 16 vCPUs (AMD EPYC).", "phonopy, phonon spectrum and thermal properties from given force constants (10 atoms): 3 s on 4 vCPUs (Intel Xeon).", "phonopy, phonon density of states from given force constants (10 atoms): 2 s on 4 vCPUs (Intel Xeon).", "phonopy, phonon dispersion from given force constants (10 atoms): 2 s on 4 vCPUs (Intel Xeon).", "Together these used 7.0 vCPU-hours."]}}